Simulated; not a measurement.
{"formula": "SrNiZnGe2", "space_group": "I-4m2", "property": "electric field gradients and quadrupole couplings", "method": {"name": "r²SCAN", "program": "our DFT code", "known_error": "In our tests on 74 crystals, 83 quadrupole couplings of various elements lay typically 10% from the measured ones, and within 25% four times in five, though small ones can be far off."}, "notes": ["The gradients are for atoms at rest. Vzz is the tensor's principal value of largest size. A coupling is the size of eQVzz/h, for the isotope's tabulated quadrupole moment Q (Stone, IAEA, INDC(NDS)-0833, 2021).", "The gradient at Ni is less sure than the known error says. In our repeats of gradients over 0.3 × 10²¹ V/m² that passed our other checks, our DFT code's and VASP's sizes differed by over a quarter at 17 of 48 sites of Ni and 12 of 44 of Ir, against 4% of all others."], "caution": "Some of these results are doubtful; see the notes after them.", "structure": {"cell": {"a": 4.211, "c": 10.466}, "sites": [["Sr", "2a", 0, 0, 0], ["Ni", "2c", 0, 0.5, 0.25], ["Zn", "2d", 0, 0.5, 0.75], ["Ge", "4e", 0, 0, 0.3739]], "relaxed_in": "r²SCAN", "starting_structure": "a calculated one from the Open Quantum Materials Database"}, "values": {"sites": {"Sr": {"Vzz_1e21_V_per_m2": 0.48, "asymmetry": 0.0, "isotope": "87Sr", "quadrupole_coupling_size_MHz": 3.56, "highest_NQR_line_MHz": 0.594}, "Ni": {"Vzz_1e21_V_per_m2": 1.06, "asymmetry": 0.0, "isotope": "61Ni", "quadrupole_coupling_size_MHz": 4.17, "highest_NQR_line_MHz": 2.09}, "Zn": {"Vzz_1e21_V_per_m2": -0.41, "asymmetry": 0.0, "Vzz_axis": "along c", "isotope": "67Zn", "quadrupole_coupling_size_MHz": 1.21, "highest_NQR_line_MHz": 0.362}, "Ge": {"Vzz_1e21_V_per_m2": 7.84, "asymmetry": 0.31, "isotope": "73Ge", "quadrupole_coupling_size_MHz": 37.2, "highest_NQR_line_MHz": 6.15}}}, "ground_state": {"method": "r²SCAN", "program": "our DFT code", "energy_above_hull_meV_per_atom": 36, "magnetic_order": "none"}, "notes_on_the_results": {"notes": ["At Sr, Ni and Ge, a coarser mesh of k-points may change the gradient by up to a quarter, or by 0.04 × 10²¹ V/m² where it is small."]}, "run_times": {"this_property": ["Our DFT code, r²SCAN single point with electric field gradients, 2 runs (5 atoms): 31 s (1,944 k-points) and 62 s (4,608 k-points) on 4 vCPUs (AMD EPYC)."]}}